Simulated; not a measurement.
{"formula": "Bi2TeO5", "space_group": "P2_1/c", "property": "effective masses", "method": {"name": "r²SCAN without spin–orbit coupling or phonons, as the bare bands' conductivity masses, averaged over each edge's carriers at 300 K", "program": "The DFT code and BoltzTraP2 26.3.1"}, "notes": ["A carrier's mass is the harmonic mean over directions.", "The distance to the next band is the least at one k-point, among the states within 0.1 eV of the edge.", "Spin–orbit coupling on its heavy atoms can change the masses markedly.", "Coordinates of k are in the reciprocal axes of the conventional cell.", "The remaining notes are on the crystal's structure and ground state.", "With spin–orbit coupling a gap in r²SCAN is usually too narrow, so it needn't be nearer the real one than the gap without."], "caution": "Some of these results are doubtful; see the notes after them.", "structure": {"cell": {"a": 9.697, "b": 7.69, "c": 7.317, "beta": 100.2}, "sites": [["Bi", "4e", 0.0213, 0.0882, 0.2144], ["Bi", "4e", 0.3737, 0.1689, 0.0384], ["Te", "4e", 0.2736, 0.5936, 0.072], ["O", "4e", 0.1053, 0.6624, 0.8774], ["O", "4e", 0.1255, 0.0801, 0.9804], ["O", "4e", 0.2747, 0.1001, 0.3976], ["O", "4e", 0.3833, 0.0976, 0.7415], ["O", "4e", 0.4073, 0.7289, 0.9864]], "relaxed_in": "r²SCAN", "starting_structure": "a calculated one from the Alexandria database"}, "values": {"electron_mass_mₑ": 2.4, "electron_masses_by_direction_mₑ": {"at 12° from [10−1]": 1.8, "along b": 2.7, "at 22° from the normal to the ab plane": 3.1}, "electron_density_of_states_mass_mₑ": 4.0, "effective_density_of_conduction_states_at_300_K_per_cm3": 2e+20, "conduction_bottom_at": "near k = (0.36, 0, −0.14)", "distance_to_the_next_conduction_band_eV": 0.29, "hole_mass_mₑ": 3.1, "hole_masses_by_direction_mₑ": {"at 12° from [101]": 1.4, "along b": 5.4, "at 4° from [10−1]": 13}, "hole_density_of_states_mass_mₑ": 4.7, "effective_density_of_valence_states_at_300_K_per_cm3": 2.6e+20, "valence_top_at": "Γ", "distance_to_the_next_valence_band_eV": 0.0}, "ground_state": {"method": "r²SCAN", "program": "dft", "energy_above_hull_meV_per_atom": 111, "magnetic_order": "none"}, "notes_on_the_results": {"notes": ["The remaining notes are on the crystal's structure and ground state.", "The crystal lies 111 meV per atom above another structure of this formula, a measured one (COD 9013141) in space group Aem2.", "The ground state's band edges weren't searched for again with spin–orbit coupling, so its gap with that may be too wide.", "Without spin–orbit coupling, a wide gap in r²SCAN of an oxide of Bi is typically within about 10% of the measured edge of absorption."], "on_the_method": {"known_error": "We have no test on bands as narrow as its holes', whose masses depend strongly on the functional, and whose real carriers often hop as small polarons."}}, "run_times": {"this_property": ["r²SCAN single point with band energies, 6 runs (32 atoms, 24 k-points): from 15 s (bands at 38 k-points) to 88 s (bands at 320 k-points) on 16 vCPUs (AMD EPYC), summing to 5.0 min.", "r²SCAN single point with band energies (32 atoms, 24 k-points, bands at 1 k-point): 24 s on 4 vCPUs (AMD EPYC).", "BoltzTraP2, band interpolation and Boltzmann transport (32 atoms, 6 bands, 558 irreducible k-points): 16 s on 4 vCPUs (AMD EPYC).", "Together these used 82 vCPU-minutes."]}}